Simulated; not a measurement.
{"formula": "TaIrSi", "space_group": "Pnma", "property": "optical response and colour of a metal", "method": {"name": "r²SCAN", "program": "dft", "known_error": "In our tests on 21 metals, its reflectance near 633 nm missed the measured one by 4 percentage points in the median, but by 19 to 28 in copper, TiN and AuAl₂, and in an earlier test by 38 in VN."}, "notes": ["The spectrum is that of independent particles, without local fields or spin–orbit coupling. The free electrons' damping isn't calculated, but taken as 0.1 eV. The transitions between bands are smeared by 0.1 eV, and their lifetimes, which would smooth peaks and dips, are left out.", "A reflectance is a flat surface's at normal incidence, and the colour is that of its mirror reflection in daylight. They and ε are means over polarisations. The film is free-standing and has that mean ε, and the sunlight is AM1.5G. The sphere is far smaller than the wavelength, and a value for a range is a mean over photon energy.", "The lowest plasmon is taken as the first energy at which ε₁ rises through zero with an ε₂ under 2, or under 5 if that zero is sharp. The strongest peak of energy loss can lie far higher. Over 8 eV ε₁ often grazes zero, so the plasmon can be many eV wide, and another zero could have counted. Its energy hasn't been tested against measurement."], "values": {"unscreened_plasma_energy_of_free_electrons_eV": 1.95, "least_unscreened_plasma_energy_over_polarisations_eV": 1.69, "polarisation_of_plasmon_and_onset": "along b", "lowest_plasmon_eV": 21.58, "interband_onset_eV": null, "reflectance_percent": {"450 nm": 50, "550 nm": 51, "633 nm": 55, "650 nm": 55}, "permittivity_at_633_nm": {"ε1": 11, "ε2": 27}, "interband_ε2": {"0.5 eV": 31, "0.75 eV": 22, "1 eV": 23, "1.25 eV": 25, "1.5 eV": 24, "2 eV": 26, "3 eV": 18, "5 eV": 9.6}, "colour_CIELAB": {"L*": 77, "a*": 2, "b*": 2, "C*": 2}, "sunlight_absorbed_by_an_opaque_piece_percent": 47, "daylight_through_a_10_nm_film_percent": 18, "width_of_hyperbolic_range_eV": 0.0, "absorption_of_a_small_sphere_in_water_um2_per_um3": {"400 to 700 nm": 10, "700 to 1350 nm": 2.8}, "mean_interband_ε2_from_800_to_2500_nm": 24}, "structure": {"cell": {"a": 6.401, "b": 3.78, "c": 7.276}, "sites": [["Ta", "4c", 0.024, 0.25, 0.1715], ["Ir", "4c", 0.145, 0.25, 0.5654], ["Si", "4c", 0.2685, 0.25, 0.8758]], "relaxed_in": "r²SCAN", "starting_structure": "a measured one from the Crystallography Open Database"}, "ground_state": {"method": "r²SCAN", "program": "dft", "energy_above_hull_meV_per_atom": 0, "magnetic_order": "none"}, "notes_on_the_results": {"notes": ["The DFT code found the electrons' ground state again for the spectrum, with its own PAW datasets, at the structure that an earlier build had relaxed. The spectrum's ε₁ includes, at each photon energy, the part from the empty bands above those that are summed, and from the atoms' cores where their datasets allow that.", "The free electrons' plasma energy is 1.95 eV (1.9 along a, 2.3 along b and 1.7 along c). The plasmon is given for light polarised along b, where the crystal conducts best. That polarisation's ε₁ first rises through zero at 0.25 eV, but with an ε₂ of 61 that is too damped to count as a plasmon. The lowest zero that is sharp, or has little loss, is the plasmon at 21.58 eV.", "Up to 8 eV, the mean ε₂ of the transitions between bands has local peaks of 31 at 0.5 eV and 28 at 1.8 eV. For light polarised along b, the ε₂ of the transitions between bands is already over 1 at 0.3 eV, the lowest energy that is looked at, so no onset is given. A clear window, in which it stays under 1 just above the plasmon, is looked for only where the plasmon lies under 5 eV.", "At 633 nm, depending on the polarisation, it reflects 55% along a, 56% along b and 53% along c, a contrast of 3 points.", "The absorption of a small sphere of it in water has no strong, clear peak between 0.5 and 5 eV, but rises to 38 μm² per μm³ by 5 eV. The sphere's plasmon needs ε₁ near −3.5 and a small ε₂.", "From 6.90 eV to 8 eV, the highest that is looked at, ε₁ is negative for one polarisation and positive for another, and that is the widest of several such stretches. But to count as hyperbolic it has to be larger in size than ε₂ in both, and no such range is 0.05 eV wide. Within that stretch it comes nearest at 7.76 eV, where ε is 1.2 + 8.6i along a, −1.9 + 8.4i along b and −0.33 + 8.6i along c.", "ε₁ only grazes zero at the plasmon of 21.58 eV, so a small change in ε₁ would remove that crossing. At energies just above the plasmon it stays under 0.03, and it turns negative again at 21.76 eV. Its widest positive stretch after that is from 23.12 eV to 23.80 eV."]}, "run_times": {"this_property": ["r²SCAN single point with independent-particle optics (12 atoms, 360 k-points, 97 empty bands, k·p interpolation between 180 of the k-points): 25 s on 16 vCPUs (Intel Xeon)."]}}